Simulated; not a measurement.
{"formula": "Al2O3", "space_group": "R-3c", "property": "sound speeds, the Debye temperature, and rough estimates of the thermal conductivity", "method": {"name": "Christoffel's equation for sound, starting from the crystal as relaxed in vdW-DF2", "program": "VASP 6.6.1", "run_in": "vdW-DF2", "by_quantity": ["Debye temperature, longitudinal speed of sound, transverse speed of sound: vdW-DF2, from the elastic constants"], "in_general": "The elastic constants, from strained cells in the ground state's own method, give the speeds and the Debye temperature. Cahill's model gives the conductivity of a glass, and Slack's formula a rough one for the crystal, with no scattering calculated and the anharmonicity guessed from Poisson's ratio. In our test on 51 measured crystals, with r²SCAN's elastic constants, Slack's was typically off by a factor of 2.6, either way. The ground state's own program gives the stresses. Our own scripts fit the elastic constants to them, and apply the published formulas."}, "values": {"longitudinal_sound_speed_of_a_polycrystal_in_km/s": 10.37, "shear_sound_speed_of_a_polycrystal_in_km/s": 6.07, "Debye_mean_of_the_sound_speeds_in_km/s": 6.7, "highest_sound_speed_in_any_direction_in_km/s": 10.9, "lowest_sound_speed_in_any_direction_in_km/s": 5.26, "acoustic_impedance_of_a_polycrystal_in_MRayl": 38.9, "Debye_temperature_from_the_elastic_constants_in_K": 958, "least_lattice_thermal_conductivity_at_300_K_by_Cahill's_model_in_W/(m_K)": 1.74, "lattice_thermal_conductivity_at_300_K_by_Slack's_formula_in_W/(m_K)": 41.0}, "structure": {"cell": {"a": 4.857, "c": 13.248}, "sites": [["Al", "12c", 0, 0, 0.147], ["O", "18e", 0.3064, 0, 0.25]], "relaxed_in": "vdW-DF2", "starting_structure": "a measured one from the Crystallography Open Database"}, "notes_on_the_results": {"notes": ["Sound, from the elastic constants by VASP's vdW-DF2: in a polycrystal 10.37 km/s lengthwise and 6.07 in shear, from a bulk modulus of 219 GPa, a shear modulus of 138 GPa and a density of 3.75 g/cm³. Its acoustic impedance is 38.9 MRayl.", "The three waves' speeds in km/s are 10.77, 6.56 and 5.26 along a; 10.87, 5.61 and 5.61 along c. Over all directions they range from 5.26 to 10.90.", "Debye temperature: 958 K, from a mean speed of 6.70 km/s, which is over the single crystal's directions and weights the slowest waves most.", "Cahill's model gives 1.74 W/(m K) at 300 K for the conductivity that its lattice would have as a glass, which is roughly the least that it could have.", "Slack's formula gives 41 W/(m K) at 300 K, for 10 atoms in the primitive cell and a Grüneisen parameter of 1.45, which is only guessed from Poisson's ratio, 0.24. No scattering of phonons was calculated."]}, "run_times": {"this_calculation": ["The learned potential PET-OMat, finite-difference Hessian to precondition DFT's relaxation, 4 runs (10 atoms): 10 s each on 4 vCPUs (AMD EPYC), summing to 40 s.", "VASP, vdW-DF2 relaxation in a fixed cell for the elastic constants, 4 runs (10 atoms, 6×6×6 k-mesh, 3 steps): 91 s to 2.4 min each on 16 vCPUs (AMD EPYC), summing to 8.3 min.", "Together these used 2.3 vCPU-hours."]}}